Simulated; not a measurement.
{"formula": "Ni3TiSe2S2", "space_group": "Cmm2", "property": "relaxed structure and formation energy", "method": {"name": "r²SCAN", "program": "dft", "known_error": "On compounds other than oxides and halides in our tests, it missed measured formation enthalpies by 0.06 eV per atom and volumes by 1.6% on average. Its competing phases and elements may have used any of our builds. Put on one zero, their energies agreed within 0.13 meV per atom in nine of ten, but about one magnetic run in fifty ended in another state."}, "notes": ["A learned potential took the relaxation's first steps, and DFT finished it. No distortion of lower symmetry was looked for, except any that an order of spins or orbitals brings, so the crystal may be unstable against one.", "The hull is built from a list of measured and predicted phases of these elements, in the same method. Most of those were relaxed by a learned potential and then loosely by DFT, which in a few left the potential's cell as it was.", "In our tests the cohesive energies of 22 transition metals missed by 0.4 eV per atom on average, and a compound carries its elements' errors in proportion.", "A label such as Ni1 counts that element's sites, in the structure's order.", "Our list of phases has no other structure of this formula, so none was compared.", "Its gap is called direct or indirect in the zone of the magnetic cell, which is twice as large as the crystal's primitive cell and folds its bands.", "r²SCAN's large moments can open a gap in a chalcogenide or pnictide of Fe, Co or Ni that is really a metal, as FeSe is, though a real gap may also be over twice as wide.", "r²SCAN can choose the wrong magnetic order, or give one to a crystal that really has none."], "structure": {"cell": {"a": 7.458, "b": 7.827, "c": 5.375}, "sites": [["Ni", "2a", 0, 0, 0], ["Ni", "4c", 0.25, 0.25, 0.4588], ["Ti", "2a", 0, 0, 0.5014], ["Se", "4e", 0, 0.2556, 0.7465], ["S", "4d", 0.2444, 0, 0.247]], "relaxed_in": "r²SCAN", "before_relaxation": {"source": "a calculated one from the Open Quantum Materials Database", "space_group": "Cmm2", "cell": {"a": 7.539, "b": 7.6, "c": 5.344}, "sites": [["Ni", "2a", 0, 0, 0], ["Ni", "4c", 0.25, 0.25, 0.4697], ["Ti", "2a", 0, 0, 0.4972], ["Se", "4e", 0, 0.2642, 0.748], ["S", "4d", 0.2446, 0, 0.2415]]}}, "values": {"formation_energy_eV_per_atom": -0.669, "energy_above_hull_meV_per_atom": 99, "cohesive_energy_eV_per_atom": 4.37, "band_gap_eV": 0.06, "gap_is_direct": false, "least_direct_gap_eV": 0.09, "density_g_per_cm3": 4.72, "volume_Å3_per_atom": 19.61, "magnetic_order": "antiferromagnetic", "kind_of_order_is_decided_in_this_method": true, "net_moment_μB_per_formula_unit": 0.0, "dimensions_of_bonding": 3, "is_polar": true, "nearest_neighbours_Å": {"Ni–S": 2.26, "Ti–S": 2.28, "Ti–Se": 2.4}, "neighbours": {"Ni1": "2 S at 2.26 Å, 2 Se at 2.42 Å and 2 Ti at 2.68 and 2.69 Å [NiS₂Se₂ tetrahedron]", "Ni2": "2 S at 2.26 Å, 2 Se at 2.42 Å and 2 Ti at 2.71 Å [NiS₂Se₂ tetrahedron, angles 101 to 120°]", "Ti": "2 S at 2.28 Å, 2 Se at 2.40 Å and 6 Ni (1 at 2.68, 1 at 2.69 and 4 at 2.71 Å) [TiS₂Se₂ tetrahedron, angles 106 to 113°]", "Se": "1 Ti at 2.40 Å and 3 Ni at 2.42 Å", "S": "3 Ni at 2.26 Å and 1 Ti at 2.28 Å"}, "shortest_distances_of_other_pairs_Å": {"Ni–Ni": 3.66}, "lowest_mixture_of_other_formulas": [{"formula": "NiSe", "space_group": "P6_3/mmc", "share_of_atoms": 0.5, "formation_energy_eV_per_atom": -0.348, "structure_is_from": "the Materials Project"}, {"formula": "NiTiS2", "space_group": "Pnma", "share_of_atoms": 0.5, "formation_energy_eV_per_atom": -1.189, "structure_is_by_analogy": true}], "energy_above_that_mixture_meV_per_atom": 99}, "notes_on_the_results": {"notes": ["Through its 2 Se and 2 S, each Ni shares edges with 2 Ti, and corners with 8 Ni (Ni–S/Se–Ni 101 to 120°). Through its 2 Se and 2 S, Ti shares edges with 6 Ni.", "The formation energy is relative to ferromagnetic fcc Ni, ω-Ti (lower in r²SCAN than its usual form), trigonal Se and orthorhombic S₈.", "In its magnetic order, a distortion strains the crystal by up to 0.5% and shifts atoms by up to 0.03 Å, which is averaged out in the structure that is given. Before that averaging, Ni1 has 2 S at 2.24 and 2.27 Å."]}, "run_times": {"relaxation_and_ground_state": ["The learned potential PET-OMat, first guess at the structure, which DFT may not use (8 atoms): 10 s on 4 vCPUs (AMD EPYC).", "r²SCAN single point, 7 runs (8 atoms): from 13 s (200 k-points, light settings) to 38 s (250 k-points, spin-polarised, light settings) on 4 vCPUs (AMD EPYC), summing to 3.0 min.", "r²SCAN single point, 10 runs (spin-polarised): from 17 s (16 atoms, 100 k-points, light settings) to 53 s (16 atoms, 300 k-points) on 16 vCPUs (AMD EPYC), summing to 4.7 min.", "r²SCAN relaxation, 2 runs (spin-polarised): 37 s (8 atoms, 250 k-points, 8 steps) and 44 s (16 atoms, 128 k-points, 5 steps) on 16 vCPUs (AMD EPYC).", "r²SCAN single point with band energies, 3 runs (16 atoms, 300 k-points, spin-polarised): from 49 s (bands at 15 k-points) to 2.0 min (bands at 219 k-points) on 16 vCPUs (AMD EPYC), summing to 4.0 min.", "Together these used 2.9 vCPU-hours."]}}